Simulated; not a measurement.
{"formula": "LiMnInBr4", "space_group": "P2_1/m", "property": "refractive index and optical absorption", "method": {"name": "r²SCAN+U+rVV10 by independent particles, moved to HSE06's gap, without excitons, local fields, phonons or spin–orbit coupling", "program": "dft", "known_error": "We have no test on magnets, and in our tests on 54 other crystals with direct gaps over 1.2 eV, it missed the refractive index measured below the gap by 3% on average."}, "notes": ["In a magnet one shift for all transitions is crude, and those within an ion's own shell, which colour many such crystals, are missing.", "Spin–orbit coupling, which is left out, may change the gap and this spectrum.", "The onsets share the error of HSE06's gap. We have no test on such salts of divalent manganese, and in our tests on ten ionic halides without moments, to which it gave 4 to 6 eV, HSE06 was 1.1 to 2.6 eV narrower than the measured band gap.", "Coordinates of k are in the reciprocal axes of the conventional cell.", "The remaining notes are on the crystal's structure and ground state.", "In our tests on five chlorides and bromides, the gap in r²SCAN with a U was up to 1.5 eV too narrow.", "r²SCAN+U+rVV10 can choose the wrong magnetic order, or give one to a crystal that really has none."], "structure": {"cell": {"a": 6.534, "b": 7.41, "c": 8.623, "beta": 102.35}, "sites": [["Li", "2e", 0.1899, 0.25, 0.3324], ["Mn", "2e", 0.6998, 0.25, 0.3471], ["In", "2e", 0.3029, 0.25, 0.9267], ["Br", "2e", 0.0188, 0.25, 0.5675], ["Br", "2e", 0.8699, 0.25, 0.1062], ["Br", "4f", 0.4334, -0.0012, 0.2781]], "relaxed_in": "r²SCAN+U+rVV10 (U = 1.7 eV on Mn)", "starting_structure": "a calculated one from the Alexandria database"}, "values": {"refractive_index_at_long_wavelengths": 1.99, "electronic_permittivity": 3.96, "refractive_index_at_589_nm": 2.06, "refractive_index_at_589_nm_by_polarisation": {"along b": 2.02, "along a": 2.06, "perpendicular to the ab plane": 2.11}, "birefringence_at_long_wavelengths": 0.081, "birefringence_at_589_nm": 0.095, "abbe_number": 18, "onset_of_direct_absorption_at_1_per_μm_eV": 4.17, "onset_above_band_gap_eV": 0.11, "onset_of_direct_absorption_at_10_per_μm_eV": 4.37, "direct_absorption_at_589_nm_per_μm": 0, "efficiency_of_an_ideal_solar_cell_0.5_μm_thick_by_direct_absorption_percent": 0.0}, "ground_state": {"method": "r²SCAN+U+rVV10", "program": "dft", "energy_above_hull_meV_per_atom": 83, "magnetic_order": "antiferromagnetic"}, "notes_on_the_results": {"notes": ["Every transition is moved up by 0.52 eV, which makes the least direct gap 4.16 eV, as in HSE06. The band gap in HSE06 is 4.06 eV, and without phonons nothing is absorbed between the two.", "The transition across r²SCAN+U+rVV10's least direct gap, at the zone-boundary point k = (0, 0, 0.5), is allowed: its Kane energy 2|p|²/m is 2.02 eV, as a mean over polarisations.", "Some polarisation reaches 1 per μm at 4.16 eV, and at 4.31 eV all of them do, a spread of 0.15 eV. The first polarisation lies at 4° from c and the last along b, 90° apart.", "Up to 11 eV, the mean ε₂, smoothed by 0.1 eV, has peaks of 7.0 at 5.7 eV and 3.8 at 10.0 eV."]}, "run_times": {"this_property": ["HSE06 single point with band energies (14 atoms, 18 k-points, bands at 9 k-points, spin-polarised): 33 s on 16 vCPUs (AMD EPYC).", "r²SCAN+U+rVV10 single point with independent-particle optics (14 atoms, 90 k-points, 141 bands, k·p interpolation between the k-points, spin-polarised): 97 s on 16 vCPUs (Intel Xeon).", "r²SCAN+U+rVV10 single point with independent-particle optics (14 atoms, 90 k-points, 1 k-point for the optics, 46 empty bands, spin-polarised): 75 s on 16 vCPUs (Intel Xeon).", "Together these used 55 vCPU-minutes."]}}